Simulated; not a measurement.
{"material": "amorphous SiO₂/largely crystalline HfO₂ with an oxide layer of 50% Lu and 50% Mg", "family": "dipole layers between amorphous silica and largely crystalline hafnia", "design": {"dopant": "Mg", "codopant": "Lu", "share": 50}, "added_cations_1e14_per_cm2": {"Lu": 3.63, "Mg": 3.63}, "method": "Learned potentials made this structure. NEP89 quenched the two films, and PET-MAD relaxed them, and then, with every mass set to 25 u, melted the middle of the stack at 5000 K, held it at 3200 K for 4.5 ps, cooled it to 1400 K in 9 ps and then to 100 K, and relaxed it. r²SCAN at 500 eV (PAW, Γ point, dipole correction) then relaxed it for up to 12 steps, towards 0.12 eV/Å. Atoms tagged 0 stayed where the potentials put them, and those tagged 2 moved as one body. The undoped stacks' and crystalline oxides' values were calculated beforehand in the DFT code, with the same PAW files. A threshold shift is the vacuum step of a blank, which is the same stack with a layer of HfO₂, less this stack's.", "check_against_measurements": "This method missed its check: for six elements, differences between mean shifts were 0.32 V off, where 0.25 was allowed and predicting no change gives 0.44. That supports a large change's direction, and not its size. The other quantities are unchecked. No measured shift was compared for Lu.", "limits": "There is no silicon channel, gate metal or fixed charge, and the layer was put at the interface by hand. The potentials have no explicit long-range electrostatics. PET-MAD's energies favour large dipoles more than r²SCAN's do, so it probably exaggerates differences between layers. The slab's free faces can set its gap. The melt's height is fixed by an assumed volume for each oxide, which the added thickness mostly repeats.", "note": "This is one small glass. Its step scatters from glass to glass by 0.6 to 1.2 V, depending on the layer, so only the mean of many is a prediction. A state's shares are as the DFT code divides it among the atoms, and another division would give other shares.", "zero_of_the_shifts": "The blank only adds HfO₂ to HfO₂, which should shift nothing, yet its vacuum step lies 0.26 ± 0.05 V from that of the stack with no layer, for an unknown cause. So the zero of these shifts is unsure by about that much, and those from the blank were mostly more negative than the measured ones.", "threshold_shift_of_all_cells_V": {"mean": -0.289, "standard_error": 0.077, "cells": 128, "mean_from_the_stack_with_no_layer": -0.025}, "r2SCAN": {"vacuum_step_hafnia_less_silica_eV": -1.381, "slab_gap_eV": 4.042, "highest_filled_state_shares": {"O": 0.88, "Si": 0.03, "Hf": 0.0, "Mg": 0.0, "Lu": 0.09}, "lowest_empty_state_shares": {"O": 0.44, "Si": 0.0, "Hf": 0.55, "Mg": 0.0, "Lu": 0.01}, "threshold_shift_V": -0.169, "largest_force_left_eV_per_angstrom": 0.505, "dopants": {"Lu": {"effective_coordination_number": 5.37, "oxygen_bond_angstrom": 2.226, "share_of_its_oxygens_on_Si": 0.76, "share_of_its_oxygens_on_Hf": 0.35}, "Mg": {"effective_coordination_number": 4.66, "oxygen_bond_angstrom": 2.036, "share_of_its_oxygens_on_Si": 0.81, "share_of_its_oxygens_on_Hf": 0.44}}, "Si_O_Si_bridges": 37, "oxygens_on_one_Si": 22, "O_O_bonds": 0}, "structure_from_the_learned_potentials": {"cell_angstrom": [10.5, 10.5, 29.0], "elements": "O O Si O O O O O O O Si O O O Si Si O O Si Si O O Si Si O O Si O Si Si O Si Si Si Si Si O Si Si O Si O Si O O O O O Si O O O O O O Si O O O O O O O Si O O Si O O O O O Hf O O Hf O O O O O Hf Hf Hf O Hf O O O O Hf O O O Hf O O Hf Hf O O O O O O O Hf O O O Hf Hf Hf O O O O O O O O Hf O O O Hf Hf Hf O Hf O Hf O O Hf O O O O Hf Hf Hf O O O O Mg O Lu O O Lu Lu O Mg Mg O O Lu O O Mg", "tags": "010111010010110100001001011111000111000000000101000011110111110111111000211212212211112222212211112211211212211121122121221121121222211211221221111111111111111111", "positions_angstrom": [[8.918, 8.432, 8.573], [9.718, 10.062, 15.472], [9.775, 1.052, 7.339], [7.909, 10.147, 10.304], [9.671, 8.297, 11.088], [5.596, 0.453, 11.272], [4.837, 8.443, 8.171], [6.978, 5.425, 15.211], [6.283, 1.078, 8.786], [0.777, 1.049, 6.752], [1.687, 9.725, 12.247], [5.702, 6.305, 5.742], [0.849, 0.122, 11.162], [4.885, 6.658, 10.167], [7.134, 6.383, 6.614], [0.256, 0.51, 14.618], [3.78, 4.45, 5.487], [2.109, 9.531, 5.627], [1.842, 8.138, 6.468], [5.511, 2.351, 8.141], [7.084, 2.851, 14.698], [2.535, 3.349, 7.441], [4.111, 5.93, 6.138], [8.653, 3.337, 10.618], [6.579, 3.515, 7.918], [6.466, 7.799, 15.584], [0.461, 1.343, 10.167], [4.088, 5.645, 15.015], [7.742, 6.918, 15.099], [8.466, 8.624, 10.133], [4.159, 5.885, 7.762], [8.142, 3.76, 7.64], [2.794, 3.078, 9.01], [3.493, 8.766, 16.886], [1.919, 4.533, 11.647], [5.703, 1.91, 14.737], [8.94, 2.442, 7.039], [2.239, 0.499, 6.325], [9.228, 8.556, 6.982], [8.087, 7.658, 6.212], [5.133, 6.892, 8.605], [8.111, 5.044, 6.615], [3.501, 2.99, 6.176], [4.367, 2.756, 9.21], [4.866, 2.257, 6.666], [10.103, 2.544, 10.92], [2.849, 6.98, 5.819], [5.798, 6.256, 12.611], [3.508, 9.333, 8.5], [3.264, 0.193, 7.606], [6.653, 6.576, 8.157], [2.259, 8.384, 8.037], [7.174, 7.727, 10.658], [3.035, 5.342, 12.539], [0.484, 5.26, 11.685], [4.359, 9.956, 11.443], [0.204, 7.961, 6.525], [2.417, 4.235, 10.11], [7.482, 2.219, 10.722], [8.4, 6.912, 13.634], [4.536, 9.986, 17.005], [2.087, 9.016, 17.733], [8.663, 4.085, 9.151], [6.835, 0.819, 10.284], [3.58, 9.717, 10.043], [8.489, 4.21, 11.957], [5.822, 7.246, 11.368], [1.837, 1.856, 9.501], [4.958, 2.073, 16.164], [9.102, 10.183, 6.73], [2.8, 1.732, 5.394], [9.939, 0.973, 8.959], [10.343, 8.102, 23.179], [6.962, 7.738, 18.63], [8.473, 0.064, 19.93], [6.843, 2.854, 23.182], [9.464, 4.351, 14.828], [1.596, 4.147, 23.554], [3.343, 1.379, 21.792], [2.98, 8.452, 15.35], [10.341, 9.353, 21.596], [3.343, 2.852, 23.18], [6.766, 3.999, 19.477], [8.738, 1.301, 18.284], [1.114, 6.672, 17.172], [8.499, 6.655, 18.235], [8.593, 1.708, 23.606], [3.343, 6.63, 21.794], [6.844, 6.629, 21.794], [8.592, 9.397, 23.554], [8.593, 5.516, 22.081], [7.074, 0.022, 17.699], [10.344, 6.631, 21.79], [1.592, 1.706, 23.604], [5.22, 1.309, 18.038], [9.944, 7.853, 18.935], [1.491, 0.954, 15.559], [10.293, 4.162, 19.501], [3.343, 8.103, 23.181], [5.093, 1.706, 23.605], [0.212, 1.129, 18.271], [9.019, 2.095, 16.428], [10.342, 1.38, 21.793], [1.502, 3.497, 18.8], [5.203, 2.692, 19.625], [5.094, 6.956, 23.606], [1.304, 7.472, 18.91], [6.842, 9.352, 21.597], [10.342, 4.104, 21.599], [4.178, 7.431, 17.507], [6.867, 9.474, 19.523], [7.993, 3.814, 16.253], [6.844, 8.102, 23.181], [6.45, 0.439, 14.675], [1.458, 5.732, 19.927], [5.089, 4.147, 23.554], [8.59, 4.149, 23.556], [6.968, 5.169, 17.704], [6.843, 1.38, 21.794], [4.702, 2.462, 13.631], [8.595, 6.956, 23.606], [5.093, 0.266, 22.081], [8.579, 5.434, 19.916], [5.133, 5.184, 19.98], [3.343, 4.103, 21.596], [3.565, 3.851, 19.352], [5.143, 5.934, 16.656], [1.592, 0.267, 22.078], [4.096, 4.592, 17.629], [5.093, 5.517, 22.081], [5.092, 9.397, 23.554], [8.592, 0.268, 22.081], [6.843, 4.102, 21.598], [0.825, 6.683, 14.538], [1.61, 2.034, 17.258], [1.591, 9.397, 23.552], [5.253, 0.045, 19.792], [8.949, 7.036, 16.232], [3.343, 9.351, 21.596], [10.343, 2.853, 23.182], [0.41, 5.216, 15.881], [1.592, 5.517, 22.081], [1.592, 6.956, 23.606], [3.176, 10.408, 12.44], [1.693, 3.262, 12.685], [1.696, 3.711, 15.889], [10.167, 3.377, 12.965], [4.911, 8.508, 12.025], [10.37, 7.032, 12.529], [6.972, 2.621, 17.875], [0.881, 9.809, 13.673], [0.791, 8.443, 15.771], [3.604, 7.138, 13.504], [3.276, 1.857, 18.292], [8.298, 1.127, 14.831], [6.245, 9.626, 16.08], [8.776, 2.869, 19.585], [9.646, 4.747, 17.56], [3.206, 3.772, 14.172], [9.907, 1.578, 13.78], [1.894, 8.117, 12.189], [7.28, 5.091, 13.198]]}, "structure_after_r2SCAN": {"cell_angstrom": [10.5, 10.5, 29.0], "elements": "O O Si O O O O O O O Si O O O Si Si O O Si Si O O Si Si O O Si O Si Si O Si Si Si Si Si O Si Si O Si O Si O O O O O Si O O O O O O Si O O O O O O O Si O O Si O O O O O Hf O O Hf O O O O O Hf Hf Hf O Hf O O O O Hf O O O Hf O O Hf Hf O O O O O O O Hf O O O Hf Hf Hf O O O O O O O O Hf O O O Hf Hf Hf O Hf O Hf O O Hf O O O O Hf Hf Hf O O O O Mg O Lu O O Lu Lu O Mg Mg O O Lu O O Mg", "tags": "010111010010110100001001011111000111000000000101000011110111110111111000211212212211112222212211112211211212211121122121221121121222211211221221111111111111111111", "positions_angstrom": [[8.918, 8.432, 8.573], [10.013, 10.572, 15.546], [9.775, 1.052, 7.339], [8.002, 10.24, 10.303], [9.77, 8.362, 10.954], [5.662, 0.474, 11.268], [4.837, 8.443, 8.171], [7.28, 5.816, 14.991], [6.283, 1.078, 8.786], [0.777, 1.049, 6.752], [1.752, 9.951, 12.222], [5.702, 6.305, 5.742], [0.842, 0.268, 11.182], [4.918, 6.688, 10.172], [7.134, 6.383, 6.614], [0.553, 0.929, 14.582], [3.78, 4.45, 5.487], [2.109, 9.531, 5.627], [1.842, 8.138, 6.468], [5.511, 2.351, 8.141], [7.51, 3.253, 14.65], [2.535, 3.349, 7.441], [4.111, 5.93, 6.138], [8.678, 3.388, 10.631], [6.579, 3.515, 7.918], [6.745, 8.184, 15.457], [0.448, 1.424, 10.135], [4.292, 6.014, 14.877], [8.006, 7.325, 14.866], [8.493, 8.702, 10.11], [4.159, 5.885, 7.762], [8.142, 3.76, 7.64], [2.794, 3.078, 9.01], [3.768, 9.273, 16.695], [2.089, 4.668, 11.598], [6.093, 2.372, 14.553], [8.94, 2.442, 7.039], [2.239, 0.499, 6.325], [9.228, 8.556, 6.982], [8.087, 7.658, 6.212], [5.133, 6.892, 8.605], [8.111, 5.044, 6.615], [3.501, 2.99, 6.176], [4.367, 2.756, 9.21], [4.866, 2.257, 6.666], [10.156, 2.653, 10.872], [2.849, 6.98, 5.819], [6.062, 6.255, 12.502], [3.508, 9.333, 8.5], [3.264, 0.193, 7.606], [6.653, 6.576, 8.157], [2.259, 8.384, 8.037], [7.162, 7.88, 10.596], [3.153, 5.596, 12.437], [0.603, 5.303, 11.703], [4.427, 9.978, 11.407], [0.204, 7.961, 6.525], [2.474, 4.302, 10.053], [7.51, 2.267, 10.732], [8.68, 7.586, 13.482], [4.826, 10.491, 16.794], [2.392, 9.538, 17.583], [8.663, 4.085, 9.151], [6.885, 0.862, 10.273], [3.606, 9.746, 10.036], [8.55, 4.271, 11.96], [5.891, 7.272, 11.348], [1.841, 1.878, 9.485], [5.146, 2.578, 15.854], [9.102, 10.183, 6.73], [2.8, 1.732, 5.394], [9.939, 0.973, 8.959], [10.666, 8.727, 22.974], [7.275, 8.306, 18.446], [8.771, 0.621, 19.756], [7.165, 3.479, 22.976], [9.85, 4.845, 14.688], [1.918, 4.772, 23.348], [3.666, 2.004, 21.587], [3.175, 8.928, 15.208], [10.664, 9.978, 21.39], [3.666, 3.478, 22.974], [7.061, 4.569, 19.275], [9.081, 1.831, 18.138], [1.452, 7.126, 17.038], [8.793, 7.22, 18.029], [8.916, 2.333, 23.401], [3.666, 7.255, 21.589], [7.167, 7.254, 21.588], [8.914, 10.022, 23.348], [8.916, 6.142, 21.876], [7.39, 0.56, 17.495], [10.667, 7.256, 21.585], [1.915, 2.331, 23.399], [5.531, 1.862, 17.815], [10.26, 8.445, 18.627], [1.834, 1.398, 15.437], [10.617, 4.722, 19.318], [3.666, 8.728, 22.976], [5.415, 2.332, 23.4], [0.543, 1.612, 18.228], [9.46, 2.654, 16.335], [10.665, 2.005, 21.588], [1.821, 4.013, 18.636], [5.525, 3.244, 19.424], [5.416, 7.582, 23.4], [1.611, 8.017, 18.738], [7.165, 9.977, 21.392], [10.665, 4.729, 21.394], [4.48, 7.929, 17.264], [7.167, 10.042, 19.325], [8.394, 4.362, 16.136], [7.167, 8.727, 22.975], [6.763, 0.881, 14.528], [1.764, 6.282, 19.735], [5.412, 4.773, 23.349], [8.912, 4.774, 23.35], [7.312, 5.721, 17.517], [7.166, 2.005, 21.589], [5.376, 3.179, 13.326], [8.918, 7.581, 23.401], [5.416, 0.892, 21.876], [8.919, 6.032, 19.714], [5.454, 5.759, 19.787], [3.665, 4.728, 21.391], [3.882, 4.383, 19.179], [5.447, 6.427, 16.415], [1.914, 0.892, 21.873], [4.484, 5.072, 17.476], [5.415, 6.142, 21.876], [5.415, 10.022, 23.349], [8.914, 0.893, 21.876], [7.165, 4.727, 21.393], [1.233, 7.071, 14.384], [1.908, 2.488, 17.148], [1.914, 10.022, 23.347], [5.569, 0.632, 19.564], [9.237, 7.463, 16.014], [3.666, 9.976, 21.391], [10.666, 3.478, 22.976], [0.813, 5.625, 15.757], [1.915, 6.142, 21.876], [1.914, 7.582, 23.401], [3.278, 10.535, 12.4], [1.993, 3.408, 12.655], [2.064, 4.116, 15.775], [10.371, 3.699, 12.855], [4.936, 8.528, 12.02], [10.476, 7.182, 12.426], [7.267, 3.167, 17.64], [1.065, 10.122, 13.697], [0.96, 8.851, 15.669], [3.427, 7.439, 13.502], [3.602, 2.368, 18.12], [8.634, 1.535, 14.848], [6.544, 10.042, 15.924], [9.082, 3.446, 19.38], [9.989, 5.277, 17.39], [3.545, 4.059, 14.054], [10.179, 1.935, 13.71], [1.878, 8.356, 12.09], [7.028, 4.746, 13.135]]}, "run_times": ["melt and quench of 2 cells with the learned potential PET-MAD, 64 runs (162 atoms): 2,270 to 4,951 s each on 4 vCPUs (AMD EPYC, Intel Xeon).", "r²SCAN relaxation, 128 runs (162 atoms): 87 to 965 s each on 16 vCPUs (AMD EPYC, Intel Xeon).", "HSE06 single point, 4 runs (162 atoms): 624 to 1,263 s each on 16 vCPUs (AMD EPYC, Intel Xeon)."]}